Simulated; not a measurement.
{"material": "amorphous Al₀.₉Si₀.₁O₁.₅₅ on monolayer MoS₂", "family": "amorphous insulators on monolayer channels", "design": {"channel": "MoS2", "host": "Al", "guest": "Si", "share": 0.1, "nitrogen": 0}, "what": "one cell of amorphous Al₀.₉Si₀.₁O₁.₅₅", "formula": "Al44O76Si5", "method": "Quenched from the melt with the learned potential PET-MAD, which also gave the vibrations, and relaxed with its cell in r²SCAN (our DFT code). The gap with vibrations is from one snapshot, so its difference from the gap at rest is noisy. A gap is at Γ. It passes over one filled level for every 20 anions, and up to as many empty ones that are spread over fewer than ten atoms. Our DFT code is version 0.2.0, and VASP is version 6.6.1, in our patched build r10. PET-MAD gives forces in two ways, as the gradient of its energy and by a quicker direct prediction, which needn't agree with it. This cell was quenched with the gradient, and the glasses in the method's own check against measurements with the direct forces. The optical permittivity is from r²SCAN in VASP.", "check_against_measurements": {"summary": "This method failed its check, against 20 barriers for holes by photoemission on MoS₂ and WS₂ of one or more layers. A change of insulator was 1.31 eV off (root mean square), where 0.5 was allowed and predicting no change gives 1.28. The values were 1.0 eV off, and the worst, one each of TiO₂ and ZnO, 2.5 eV. Three changes of channel on silica were 0.95 eV off, against 0.57. Six conduction edges by internal photoemission were from 0.4 eV too low to 1.4 eV too high. These figures are from before hydrogen was tethered to the anions in the melt. The channel's gap, which the barrier for electrons subtracts, is unchecked, as are the density, the permittivity and the bonds.", "properties": {}}, "caveats": ["By our own rule, a cell is partly crystallised if its cations' strongest Bragg peak is over half a perfect crystal's. Glassy ones have 0.15 to 0.4 of it, and some lie between.", "The hybrid's gaps of these glasses can miss those of real films by about 2 eV either way. Silica's is 9.9 eV against a measured 8.9 (Afanas'ev and Stesmans, 2000)."], "quench_ps": 13.8, "partly_crystallised": false, "density_g_cm3": 2.898, "optical_permittivity_zz": 2.61, "gap_ev": {"r2scan": 4.602, "hse06": 5.685, "dielectric_dependent_pbe0": 7.782, "dielectric_dependent_pbe0_with_vibrations": 7.485}, "cations": {"Al": {"anions_around": 4.591, "median_bond_angstrom": 1.813}, "Si": {"anions_around": 4.2, "median_bond_angstrom": 1.638}}, "largest_force_left_ev_angstrom": 0.029, "structure_from_learned_potential": {"lattice_angstrom": [[11.331, 0.0, 0.0], [0.0, 11.331, 0.0], [0.0, 0.0, 11.331]], "sites_fractional": [["O", 0.4218, 0.7494, 0.8727], ["O", 0.1775, 0.4491, 0.9282], ["O", 0.3254, 0.5546, 0.7708], ["O", 0.5149, 0.4206, 0.1926], ["O", 0.6789, 0.0971, 0.4512], ["O", 0.2355, 0.6669, 0.5999], ["O", 0.6896, 0.3231, 0.8239], ["Al", 0.5638, 0.3488, 0.9075], ["O", 0.3184, 0.7847, 0.1701], ["O", 0.415, 0.5712, 0.5342], ["O", 0.9974, 0.3055, 0.4966], ["O", 0.373, 0.3377, 0.6235], ["O", 0.1651, 0.5449, 0.1624], ["O", 0.3663, 0.1219, 0.7314], ["Al", 0.9485, 0.9094, 0.3674], ["O", 0.0895, 0.9575, 0.0124], ["Al", 0.3052, 0.126, 0.2564], ["Al", 0.8331, 0.2637, 0.8412], ["Si", 0.8264, 0.73, 0.861], ["Al", 0.3217, 0.6694, 0.4491], ["O", 0.7638, 0.7572, 0.1587], ["Al", 0.7608, 0.9717, 0.4992], ["Al", 0.1699, 0.5946, 0.0073], ["Al", 0.4109, 0.9786, 0.7048], ["Al", 0.5577, 0.1062, 0.0904], ["Si", 0.6338, 0.8238, 0.7056], ["Al", 0.8987, 0.2381, 0.1462], ["O", 0.9624, 0.7768, 0.4479], ["O", 0.1096, 0.2109, 0.9477], ["Al", 0.4866, 0.2892, 0.2842], ["Al", 0.8397, 0.4844, 0.9951], ["Al", 0.9392, 0.7233, 0.1355], ["O", 0.9219, 0.3818, 0.899], ["O", 0.8629, 0.433, 0.3191], ["Al", 0.5667, 0.5738, 0.5673], ["Si", 0.4302, 0.2464, 0.7155], ["Al", 0.3267, 0.3056, 0.4724], ["O", 0.5625, 0.8856, 0.2427], ["O", 0.6923, 0.0579, 0.1731], ["O", 0.8619, 0.192, 0.2989], ["Al", 0.6532, 0.3684, 0.1375], ["O", 0.5849, 0.258, 0.0324], ["Al", 0.7074, 0.9008, 0.2193], ["O", 0.6295, 0.465, 0.648], ["Si", 0.9212, 0.6446, 0.4131], ["O", 0.847, 0.2589, 0.6826], ["Al", 0.42, 0.8476, 0.2609], ["O", 0.5588, 0.6508, 0.234], ["O", 0.2348, 0.9779, 0.5282], ["O", 0.2646, 0.3154, 0.1585], ["Al", 0.2493, 0.4393, 0.2522], ["Al", 0.7022, 0.3322, 0.6533], ["O", 0.7026, 0.9114, 0.6219], ["Al", 0.213, 0.6904, 0.226], ["Al", 0.1445, 0.2416, 0.0996], ["O", 0.3497, 0.9865, 0.3137], ["O", 0.5779, 0.7237, 0.024], ["O", 0.1813, 0.7211, 0.3838], ["O", 0.3272, 0.5775, 0.011], ["Al", 0.4835, 0.532, 0.2977], ["O", 0.4059, 0.7966, 0.4189], ["O", 0.7033, 0.5295, 0.0964], ["Al", 0.9999, 0.2379, 0.6406], ["Al", 0.7367, 0.4767, 0.4125], ["O", 0.4223, 0.3153, 0.8421], ["O", 0.9458, 0.5585, 0.0803], ["O", 0.9167, 0.7811, 0.9669], ["O", 0.7904, 0.6155, 0.4519], ["Al", 0.0565, 0.0013, 0.1679], ["Al", 0.0738, 0.3472, 0.8725], ["O", 0.0219, 0.3314, 0.1478], ["O", 0.5316, 0.9861, 0.9992], ["O", 0.3335, 0.5876, 0.3056], ["O", 0.9606, 0.6335, 0.2761], ["O", 0.906, 0.9754, 0.5431], ["Al", 0.0141, 0.0758, 0.9336], ["O", 0.0859, 0.329, 0.7239], ["O", 0.1642, 0.7115, 0.8776], ["Al", 0.0798, 0.437, 0.4757], ["O", 0.9683, 0.8706, 0.2108], ["Al", 0.8747, 0.3034, 0.4048], ["O", 0.2884, 0.8866, 0.7331], ["O", 0.24, 0.1903, 0.3986], ["Al", 0.5468, 0.132, 0.5239], ["O", 0.5879, 0.7102, 0.6393], ["O", 0.5059, 0.4906, 0.9307], ["O", 0.0412, 0.9722, 0.7902], ["Al", 0.141, 0.0849, 0.4597], ["O", 0.5882, 0.5133, 0.4147], ["Al", 0.1584, 0.9668, 0.6726], ["O", 0.8002, 0.5956, 0.8892], ["O", 0.9595, 0.1061, 0.0992], ["Al", 0.2888, 0.7234, 0.7781], ["O", 0.1816, 0.1026, 0.1675], ["O", 0.0176, 0.5789, 0.5046], ["Al", 0.3062, 0.5076, 0.6254], ["O", 0.5659, 0.2166, 0.657], ["O", 0.7969, 0.337, 0.0813], ["O", 0.1081, 0.4347, 0.3279], ["O", 0.4484, 0.1608, 0.1971], ["O", 0.2203, 0.4261, 0.5253], ["O", 0.4655, 0.2201, 0.4323], ["O", 0.469, 0.0, 0.5567], ["O", 0.0881, 0.1115, 0.6055], ["Al", 0.7153, 0.1407, 0.3023], ["Al", 0.9468, 0.8966, 0.6764], ["O", 0.5325, 0.9109, 0.7679], ["Al", 0.0056, 0.4827, 0.2119], ["Al", 0.3638, 0.9398, 0.4586], ["O", 0.6463, 0.2751, 0.2717], ["Al", 0.0758, 0.8166, 0.9561], ["O", 0.7899, 0.9262, 0.3516], ["O", 0.1007, 0.7277, 0.0894], ["O", 0.6917, 0.8007, 0.8423], ["Al", 0.3394, 0.461, 0.8979], ["O", 0.0813, 0.8387, 0.6232], ["O", 0.8815, 0.7722, 0.7375], ["Si", 0.6543, 0.662, 0.1326], ["Al", 0.4617, 0.6349, 0.97], ["Al", 0.1044, 0.7238, 0.5238], ["O", 0.056, 0.02, 0.3463], ["O", 0.3708, 0.3849, 0.3456], ["Al", 0.5399, 0.8543, 0.9227], ["O", 0.7517, 0.341, 0.4933], ["O", 0.881, 0.1282, 0.8805]]}, "structure_after_r2scan": {"lattice_angstrom": [[11.637, 0.18, 0.148], [0.18, 10.904, -0.037], [0.148, -0.037, 11.491]], "sites_fractional": [["O", 0.4157, 0.7825, 0.8998], ["O", 0.1788, 0.4521, 0.9194], ["O", 0.3182, 0.5722, 0.7575], ["O", 0.5227, 0.4238, 0.2077], ["O", 0.677, 0.091, 0.4564], ["O", 0.2108, 0.6313, 0.5464], ["O", 0.6863, 0.3397, 0.8287], ["Al", 0.5608, 0.3718, 0.9221], ["O", 0.362, 0.7557, 0.1478], ["O", 0.4058, 0.571, 0.5317], ["O", 0.9965, 0.2979, 0.5011], ["O", 0.3833, 0.345, 0.6247], ["O", 0.1898, 0.5353, 0.1501], ["O", 0.3706, 0.1285, 0.7355], ["Al", 0.9445, 0.9055, 0.3623], ["O", 0.0706, 0.9601, 0.0001], ["Al", 0.3117, 0.1253, 0.2464], ["Al", 0.8305, 0.2706, 0.846], ["Si", 0.8196, 0.7303, 0.8568], ["Al", 0.3141, 0.6639, 0.4337], ["O", 0.7655, 0.7617, 0.1496], ["Al", 0.7557, 0.9574, 0.494], ["Al", 0.1422, 0.6055, 0.9975], ["Al", 0.4, 0.9746, 0.7046], ["Al", 0.5726, 0.1175, 0.0978], ["Si", 0.6231, 0.8287, 0.7076], ["Al", 0.9058, 0.2505, 0.1725], ["O", 0.9576, 0.7565, 0.4146], ["O", 0.1065, 0.2153, 0.9621], ["Al", 0.4959, 0.2853, 0.2992], ["Al", 0.8509, 0.4892, 0.0051], ["Al", 0.9536, 0.7293, 0.1308], ["O", 0.9234, 0.3823, 0.9046], ["O", 0.854, 0.4561, 0.3727], ["Al", 0.5465, 0.5836, 0.5709], ["Si", 0.4363, 0.2538, 0.72], ["Al", 0.3283, 0.2898, 0.4786], ["O", 0.576, 0.9013, 0.248], ["O", 0.7079, 0.0678, 0.1698], ["O", 0.8629, 0.2004, 0.3145], ["Al", 0.6616, 0.3732, 0.151], ["O", 0.5983, 0.2742, 0.0391], ["Al", 0.717, 0.908, 0.2113], ["O", 0.6513, 0.4819, 0.6276], ["Si", 0.9017, 0.6129, 0.3989], ["O", 0.8473, 0.2551, 0.6916], ["Al", 0.4479, 0.8311, 0.2545], ["O", 0.5596, 0.6681, 0.2324], ["O", 0.2401, 0.9586, 0.5196], ["O", 0.2673, 0.2917, 0.1717], ["Al", 0.2667, 0.4314, 0.255], ["Al", 0.7, 0.328, 0.6631], ["O", 0.6937, 0.9066, 0.6177], ["Al", 0.2284, 0.6921, 0.2045], ["Al", 0.1465, 0.232, 0.1097], ["O", 0.3573, 0.9737, 0.2997], ["O", 0.5766, 0.7347, 0.0265], ["O", 0.1869, 0.7305, 0.3522], ["O", 0.2951, 0.6228, 0.9716], ["Al", 0.4969, 0.5444, 0.3038], ["O", 0.4129, 0.7833, 0.4066], ["O", 0.7069, 0.5341, 0.1003], ["Al", 0.9988, 0.2248, 0.6424], ["Al", 0.7238, 0.4876, 0.474], ["O", 0.4339, 0.3343, 0.841], ["O", 0.9817, 0.565, 0.0544], ["O", 0.9078, 0.7905, 0.9536], ["O", 0.7797, 0.6388, 0.467], ["Al", 0.0623, 0.9893, 0.1666], ["Al", 0.0752, 0.3474, 0.8752], ["O", 0.0304, 0.3362, 0.161], ["O", 0.5482, 0.0016, 0.0016], ["O", 0.3441, 0.5797, 0.297], ["O", 0.9468, 0.6125, 0.2561], ["O", 0.8978, 0.9554, 0.5306], ["Al", 0.9992, 0.0997, 0.967], ["O", 0.0799, 0.3053, 0.7337], ["O", 0.1366, 0.7225, 0.8717], ["Al", 0.0863, 0.4246, 0.4717], ["O", 0.9581, 0.8757, 0.203], ["Al", 0.8684, 0.3076, 0.4268], ["O", 0.2802, 0.8784, 0.7333], ["O", 0.2458, 0.174, 0.398], ["Al", 0.5496, 0.1225, 0.5341], ["O", 0.5623, 0.7165, 0.6509], ["O", 0.478, 0.5105, 0.9612], ["O", 0.0318, 0.9367, 0.767], ["Al", 0.1447, 0.069, 0.4529], ["O", 0.587, 0.5274, 0.4226], ["Al", 0.1531, 0.9384, 0.6542], ["O", 0.7972, 0.5957, 0.9007], ["O", 0.9694, 0.1161, 0.1208], ["Al", 0.2882, 0.7306, 0.8277], ["O", 0.1888, 0.0824, 0.1636], ["O", 0.0068, 0.5639, 0.4893], ["Al", 0.2927, 0.5085, 0.6158], ["O", 0.5702, 0.2171, 0.6637], ["O", 0.8102, 0.3477, 0.1026], ["O", 0.1264, 0.4415, 0.3275], ["O", 0.4593, 0.1623, 0.2023], ["O", 0.2134, 0.3934, 0.538], ["O", 0.4692, 0.2095, 0.4422], ["O", 0.4622, 0.9916, 0.5576], ["O", 0.0825, 0.0902, 0.5968], ["Al", 0.7246, 0.1337, 0.3114], ["Al", 0.9445, 0.8678, 0.6526], ["O", 0.5269, 0.9236, 0.7712], ["Al", 0.0454, 0.4929, 0.2002], ["Al", 0.3709, 0.9357, 0.4468], ["O", 0.6507, 0.2715, 0.2802], ["Al", 0.0419, 0.8484, 0.8969], ["O", 0.7913, 0.9384, 0.3426], ["O", 0.1125, 0.7357, 0.1058], ["O", 0.6874, 0.8038, 0.837], ["Al", 0.3357, 0.4837, 0.8894], ["O", 0.0766, 0.8183, 0.5899], ["O", 0.8746, 0.7552, 0.7298], ["Si", 0.6555, 0.6728, 0.1279], ["Al", 0.4303, 0.6741, 0.017], ["Al", 0.0923, 0.7063, 0.4806], ["O", 0.0593, 0.0073, 0.3432], ["O", 0.3695, 0.3706, 0.3529], ["Al", 0.5445, 0.8675, 0.9248], ["O", 0.7425, 0.3231, 0.5089], ["O", 0.8756, 0.1316, 0.8976]]}, "run_times": ["r²SCAN and HSE06 on the channel in our DFT code, 2 runs (3 to 12 atoms): 8 to 30 s each on 16 vCPUs (AMD EPYC, Intel Xeon).", "melt and quench of the film with PET-MAD, 16 runs (147 atoms): 881 to 2,013 s each on 4 vCPUs (Intel Xeon).", "relaxation of the sheet on the film with PET-MAD and D3, 16 runs (183 atoms): 422 to 798 s each on 4 vCPUs (AMD EPYC).", "r²SCAN+rVV10 relaxation of the stack in our DFT code, 16 runs (183 atoms): 65 to 716 s each on 16 vCPUs (AMD EPYC, Intel Xeon).", "melt, quench and vibrations of the glass with PET-MAD, on its energy's gradient, 6 runs (125 atoms): 4,463 to 4,611 s each on 4 vCPUs (AMD EPYC).", "r²SCAN relaxation of the glass in our DFT code, 6 runs (125 atoms): 143 to 1,448 s each on 16 vCPUs (AMD EPYC, Intel Xeon).", "levels of the glass in our DFT code, once with HSE06 and twice with dielectric-dependent PBE0, 6 runs (125 atoms): 157 to 767 s each on 16 vCPUs (AMD EPYC, Intel Xeon)."]}